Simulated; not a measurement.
{"formula": "Cu2MnSiTe4", "space_group": "I-42m", "property": "band gap", "method": {"name": "HSE06, without phonons or spin–orbit coupling, but for the values that name the coupling", "program": "dft", "known_error": "In our tests on 44 magnetic insulators of 3d metals, HSE06 missed the measured gap, mostly an edge of absorption, by 0.7 eV on average, and was usually too wide."}, "notes": ["Whether the gap is direct is judged in the zone of the magnetic cell, which is twice as large as the crystal's primitive cell and folds its bands.", "That is with the moments along c, and is only an estimate, since a magnet's band edges may be other states in the two methods.", "The remaining notes are on the crystal's structure and ground state.", "r²SCAN+rVV10 can choose the wrong magnetic order, or give one to a crystal that really has none."], "values": {"band_gap_eV": 1.47, "gap_type": "indirect", "least_direct_gap_eV": 1.52, "band_gap_with_spin_orbit_eV": 1.34}, "structure": {"cell": {"a": 6.048, "c": 11.737}, "sites": [["Cu", "4d", 0, 0.5, 0.25], ["Mn", "2a", 0, 0, 0], ["Si", "2b", 0, 0, 0.5], ["Te", "8i", 0.2368, 0.2368, 0.3687]], "relaxed_in": "r²SCAN+rVV10", "starting_structure": "a calculated one from the Materials Project"}, "ground_state": {"method": "r²SCAN+rVV10", "program": "dft", "energy_above_hull_meV_per_atom": 23, "band_gap_eV": 0.8, "band_gap_with_spin_orbit_eV": 0.67, "magnetic_order": "antiferromagnetic"}, "notes_on_the_results": {"notes": ["The gap with spin–orbit coupling is HSE06's, less the 0.13 eV that the coupling takes from the gap in r²SCAN+rVV10 on this structure."]}, "run_times": {"this_property": ["HSE06 single point with band energies (16 atoms, 25 k-points, bands at 6 k-points, spin-polarised): 2.5 min on 16 vCPUs (AMD EPYC)."]}}